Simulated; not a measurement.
{"material": "amorphous In₅₅Ga₃₇W₈ oxide", "family": "amorphous oxide semiconductors", "design": {"base": "In", "second": "W", "second_percent": 8, "third": "Ga", "third_percent": 37, "fourth": null, "fourth_percent": 0}, "nominal_atomic_percent": {"Ga": 14.12, "In": 20.99, "O": 61.83, "W": 3.05}, "method": "One cell of this glass, which learned potentials quenched from the melt and DFT then relaxed. One cell's values scatter about the glass's. Springs kept the hot anions from pairing. So fast a quench leaves more disorder than a real glass has, and the composition may really crystallise or unmix. VASP then calculated the cells in r²SCAN+rVV10 at one k-point, without spin. A cell counts as relaxed if no force is over 0.15 eV/Å. A learned potential proposes how the ions follow a strain or a field, and directions in which it slides are pinned. That can leave one cell's modulus a fifth too high. The moduli are Voigt's averages, an upper bound. Neighbours are counted within 1.32 times the cation's usual distance to its three nearest anions, and their means are over the cations. The mean bond length averages each kind of bond's median. The formation energy is from the elements' crystals and molecules, whose runs had their own cutoff and k-meshes, with no correction. The electrons' responses are plain r²SCAN's. The spectrum is of independent electrons on a finer mesh, with the empty bands raised by HSE06's shift. Tauc's line is fitted where α is 30,000 to 200,000 per cm, and no gap is given where it ends well below the cells' lowest transitions. The index is at 633 nm, from ε∞ in a finite field, with that spectrum's dispersion.", "check_against_measurements": {"summary": "Against measurements on dense films and bulk glasses of oxides and oxynitrides, this method's mean error, and its root-mean-square error in a change, were: density 1% low and 5% (45 cases); Young's modulus 18% low and 21% (29 cases); index 1% high and 3% (34 cases); dielectric constant κ 3% low and 37% (76 cases); Tauc gap 13% low and 23% (31 cases, and 1 with no value). Over amorphous materials of all sorts, they were 1% high and 2% for 50 bond lengths, and 1% high and 13% for 53 coordination numbers. No formation energy or thermal conductivity was compared.", "properties": {"density": {"bar": "met", "least_change_taken_as_resolved": "12%"}, "Young's modulus": {"bar": "missed, with an error in a change of 21% (23% among films), against a bar of 11% and 64% for predicting no change", "least_change_taken_as_resolved": "26%"}, "refractive index": {"bar": "missed, with an error in a change of 4.1% among films, against a bar of 3.5% and 19% for predicting no change", "least_change_taken_as_resolved": "7%"}, "dielectric constant κ": {"bar": "missed, with an error in a change of 37% (45% among films), against a bar of 15% and 90% for predicting no change", "least_change_taken_as_resolved": "57%"}, "mean bond length": {"bar": "missed, with an error in a change of 2.7% among films, against a bar of 2% and 22% for predicting no change", "least_change_taken_as_resolved": "4%"}, "mean coordination number": {"bar": "missed, with an error in a change of 13% (15% among films), against a bar of 10% and 69% for predicting no change", "least_change_taken_as_resolved": "17%"}}}, "atoms_in_the_cell": {"Ga": 14, "In": 20, "O": 60, "W": 3}, "density_g_per_cm3": 6.466, "youngs_modulus_gpa": 110.755, "mean_coordination": 5.351, "mean_bond_length_angstrom": 2.049, "formation_energy_ev_per_atom": -1.925, "bulk_modulus_gpa": 102.908, "shear_modulus_gpa": 41.933, "failures": [], "structure_from_the_learned_potential": {"cubic_cell_side_angstrom": 10.746, "positions_angstrom": {"Ga": [[4.291, 6.944, 4.388], [0.155, 6.86, 4.205], [6.303, 1.368, 6.038], [3.109, 8.751, 2.409], [4.086, 3.15, 0.725], [9.298, 0.95, 0.928], [8.595, 3.685, 7.514], [10.358, 6.676, 7.068], [0.565, 7.269, 1.264], [7.677, 10.646, 3.196], [0.212, 9.87, 3.281], [2.778, 8.164, 9.989], [4.219, 10.592, 4.343], [1.65, 2.146, 3.859]], "In": [[7.579, 0.702, 8.98], [7.27, 8.634, 5.784], [10.408, 9.102, 9.131], [5.3, 3.507, 8.175], [2.842, 1.578, 6.587], [4.908, 6.547, 0.865], [2.385, 4.846, 5.798], [2.076, 8.855, 6.104], [4.949, 9.919, 7.933], [9.53, 5.621, 10.096], [7.28, 6.734, 8.394], [1.906, 4.944, 9.322], [4.705, 3.135, 3.561], [1.072, 4.155, 1.831], [7.755, 8.637, 0.327], [6.945, 3.161, 0.99], [6.596, 5.048, 5.345], [4.243, 6.682, 7.753], [8.808, 3.043, 4.05], [5.033, 10.717, 0.9]], "O": [[3.302, 8.605, 8.304], [3.623, 10.341, 6.32], [9.074, 6.659, 3.885], [0.258, 1.847, 0.468], [0.55, 8.223, 7.463], [3.842, 10.442, 2.527], [10.1, 2.546, 7.772], [8.937, 7.595, 9.495], [3.281, 4.632, 7.74], [6.089, 7.026, 4.871], [6.861, 9.969, 1.647], [1.063, 0.298, 6.634], [3.601, 1.628, 4.568], [5.12, 4.544, 1.562], [8.074, 1.771, 2.511], [2.383, 3.489, 0.034], [1.268, 8.811, 2.078], [6.376, 2.906, 4.927], [0.076, 5.406, 8.371], [4.297, 4.908, 4.698], [0.475, 8.591, 4.654], [5.895, 8.055, 7.45], [3.894, 8.703, 0.572], [9.554, 10.406, 2.228], [3.115, 6.878, 5.98], [0.012, 3.12, 3.256], [3.79, 6.98, 2.578], [0.605, 5.439, 0.292], [8.42, 9.495, 4.39], [3.511, 8.774, 4.353], [8.408, 4.84, 1.02], [9.34, 10.577, 7.713], [7.273, 2.368, 7.608], [8.575, 7.14, 6.756], [5.858, 10.496, 9.725], [5.905, 5.315, 7.381], [9.378, 7.229, 1.325], [1.14, 10.624, 9.506], [4.796, 1.776, 7.217], [8.205, 1.984, 10.549], [7.49, 4.644, 3.298], [6.745, 7.131, 2.168], [6.792, 10.56, 7.045], [1.974, 2.249, 8.522], [5.401, 3.115, 10.124], [8.104, 4.789, 8.869], [2.705, 3.178, 2.643], [0.922, 6.131, 2.725], [6.387, 7.206, 10.283], [8.573, 4.296, 5.799], [1.004, 7.924, 10.311], [1.565, 2.946, 5.613], [5.246, 2.015, 1.764], [9.311, 1.341, 5.282], [3.473, 6.352, 9.866], [8.968, 10.236, 10.285], [3.268, 1.04, 0.07], [6.073, 0.189, 4.491], [1.277, 0.403, 3.923], [0.507, 5.841, 5.66]], "W": [[8.167, 6.15, 2.422], [10.21, 1.058, 6.778], [1.691, 1.449, 10.105]]}}, "structure_relaxed_by_dft": {"cubic_cell_side_angstrom": 10.71, "positions_angstrom": {"Ga": [[4.26, 6.904, 4.358], [0.164, 6.812, 4.19], [6.319, 1.365, 6.027], [3.072, 8.731, 2.402], [4.064, 3.128, 0.748], [9.28, 0.993, 0.926], [8.617, 3.692, 7.512], [10.294, 6.622, 7.022], [0.55, 7.231, 1.255], [7.676, 10.634, 3.187], [0.162, 9.821, 3.311], [2.748, 8.156, 9.94], [4.218, 10.556, 4.328], [1.663, 2.116, 3.846]], "In": [[7.582, 0.716, 8.944], [7.261, 8.615, 5.742], [10.367, 9.082, 9.077], [5.306, 3.486, 8.151], [2.854, 1.557, 6.572], [4.873, 6.533, 0.854], [2.364, 4.796, 5.763], [2.076, 8.831, 6.097], [4.95, 9.899, 7.916], [9.478, 5.627, 10.065], [7.225, 6.723, 8.363], [1.882, 4.924, 9.265], [4.717, 3.139, 3.549], [1.04, 4.097, 1.784], [7.712, 8.636, 0.314], [6.925, 3.177, 0.97], [6.606, 5.057, 5.346], [4.209, 6.663, 7.713], [8.79, 3.051, 4.042], [5.021, 10.684, 0.91]], "O": [[3.267, 8.614, 8.255], [3.657, 10.296, 6.268], [9.029, 6.674, 3.884], [0.272, 1.907, 0.493], [0.548, 8.151, 7.44], [3.792, 10.444, 2.519], [10.085, 2.513, 7.774], [8.888, 7.589, 9.439], [3.259, 4.588, 7.698], [6.07, 7.015, 4.834], [6.818, 9.914, 1.677], [1.111, 0.235, 6.674], [3.606, 1.651, 4.561], [5.111, 4.541, 1.565], [8.062, 1.791, 2.49], [2.373, 3.478, 0.014], [1.229, 8.777, 2.084], [6.369, 2.912, 4.931], [0.026, 5.331, 8.321], [4.264, 4.889, 4.681], [0.478, 8.537, 4.67], [5.853, 8.035, 7.403], [3.87, 8.693, 0.565], [9.52, 10.379, 2.198], [3.075, 6.844, 5.957], [0.022, 3.089, 3.248], [3.728, 6.931, 2.548], [0.6, 5.413, 0.263], [8.461, 9.497, 4.39], [3.506, 8.729, 4.324], [8.394, 4.827, 1.033], [9.334, 10.539, 7.652], [7.267, 2.378, 7.578], [8.509, 7.084, 6.703], [5.878, 10.448, 9.709], [5.867, 5.303, 7.349], [9.321, 7.214, 1.305], [1.135, 10.578, 9.547], [4.798, 1.726, 7.234], [8.198, 2.024, 10.491], [7.444, 4.633, 3.293], [6.695, 7.124, 2.155], [6.805, 10.512, 7.026], [1.979, 2.224, 8.493], [5.381, 3.103, 10.098], [8.038, 4.777, 8.862], [2.707, 3.156, 2.608], [0.891, 6.061, 2.703], [6.341, 7.195, 10.235], [8.579, 4.301, 5.789], [0.975, 7.891, 10.264], [1.516, 2.887, 5.623], [5.264, 2.005, 1.779], [9.28, 1.352, 5.263], [3.442, 6.34, 9.806], [8.941, 10.228, 10.244], [3.289, 1.055, 0.08], [6.083, 0.184, 4.472], [1.252, 0.378, 3.965], [0.49, 5.76, 5.631]], "W": [[8.122, 6.143, 2.426], [10.23, 1.055, 6.731], [1.7, 1.459, 10.091]]}}, "run_times": ["melt and quench on the learned potential PET-MAD-S 1.6 (with VASP's single points, to correct its pressure), 6 runs (97 to 102 atoms): 2,193 to 5,650 s each on 16 vCPUs (AMD EPYC, Intel Xeon).", "r²SCAN+rVV10 relaxation in VASP, 6 runs (97 to 102 atoms): 2,921 to 7,850 s each on 16 vCPUs (AMD EPYC, Intel Xeon).", "r²SCAN response to a field in VASP, 4 runs (97 to 102 atoms): 1,955 to 3,632 s each on 16 vCPUs (AMD EPYC, Intel Xeon).", "r²SCAN+rVV10 force constants in VASP, 4 runs (97 to 102 atoms): 1,337 to 2,173 s each on 16 vCPUs (AMD EPYC, Intel Xeon).", "r²SCAN+rVV10 elastic constants in VASP, 6 runs (97 to 102 atoms): 3,119 to 5,622 s each on 16 vCPUs (AMD EPYC).", "HSE06 levels in VASP, 4 runs (97 to 102 atoms): 266 to 468 s each on 16 vCPUs (AMD EPYC).", "r²SCAN optical spectrum in VASP, 4 runs (97 to 102 atoms): 1,834 to 2,181 s each on 16 vCPUs (AMD EPYC)."]}